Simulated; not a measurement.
{"formula": "Hf6NiRu5", "space_group": "Immm", "property": "magnetic ground state among collinear orders", "method": {"name": "r²SCAN", "program": "dft", "known_error": "On metals of V to Ni other than oxides and halides in our tests, it told rightly whether a magnet has a net moment or is an antiferromagnet in 82 of 96, made strong magnets' net moments 14% too large on average, and gave moments to 13 of 22 that have no magnetic order. Its competing phases and elements may have used any of our builds. Put on one zero, their energies agreed within 0.13 meV per atom in nine of ten, but about one magnetic run in fifty ended in another state."}, "notes": ["The moments are spins alone, and a site's is that within a sphere whose radius is about 0.4 of its atom's shortest bond.", "The values with spin–orbit coupling rest on a further run, with no atom moved and the spins started along c. All the others leave it out.", "Plain r²SCAN's moments in the antiferromagnetic metals that we tested were about right where the measured ones are large, but 1 to 2 μB too high where those are about 2 μB or less. Plain r²SCAN also gives moments, small or large, to many metals that have no magnetic order."], "caution": "Some of these results are doubtful; see the notes after them.", "structure": {"cell": {"a": 4.559, "b": 6.445, "c": 13.682}, "sites": [["Hf", "4g", 0, 0.2489, 0], ["Hf", "8l", 0, 0.2507, 0.3339], ["Ni", "2b", 0, 0.5, 0.5], ["Ru", "2c", 0.5, 0.5, 0], ["Ru", "4i", 0, 0, 0.1664], ["Ru", "4j", 0.5, 0, 0.3336]], "relaxed_in": "r²SCAN", "starting_structure": "a calculated one from the Alexandria database"}, "values": {"magnetic_order": "antiferromagnetic", "kind_of_order_is_decided_in_this_method": true, "net_moment_μB_per_formula_unit": 0.0, "site_moments_μB": {"Ni": [0.74, -0.74]}, "with_spin_orbit": {"sizes_of_spin_moments_μB": {"Ni": 0.73}}, "without_it_on_the_same_k_points": {"sizes_of_spin_moments_μB": {"Ni": 0.74}}, "list_of_orders": [{"order": "the ground state's order (spins opposed in all of the Ni–Ni pairs at 4.56 Å, all at 6.45 Å and half at 7.89 Å)", "energy_meV_per_magnetic_atom": -37}, {"order": "spins opposed in none of the Ni–Ni pairs at 4.56 Å, all at 6.45 Å and half at 7.89 Å", "energy_meV_per_magnetic_atom": -19.6}, {"order": "spins opposed in none of the Ni–Ni pairs at 4.56 Å, none at 6.45 Å and all at 7.89 Å", "energy_meV_per_magnetic_atom": -1.5}, {"order": "parallel spins", "energy_meV_per_magnetic_atom": 0}]}, "ground_state": {"method": "r²SCAN", "program": "dft", "energy_above_hull_meV_per_atom": 43}, "notes_on_the_results": {"notes": ["By their coarse meshes of k-points, the list's energies can be several meV off.", "Spins are opposed in all of the Ni–Ni pairs at 4.56 Å and in all at 6.44 Å. The spins form alternating (110) layers, 3.7 Å apart.", "This is the lowest state found from six collinear starts. The list's distances and energies, per Ni, are from rougher runs with fewer k-points, on the structure relaxed from parallel spins. With the two compared states relaxed and with the full k-points, this state lies 32 meV per Ni below parallel spins. The list leaves out further states, from +16.3 up."]}}